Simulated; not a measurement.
{"formula": "Ag6Sn5", "space_group": "C2/c", "property": "plasma frequency and Fermi velocity", "method": {"name": "r²SCAN", "program": "The DFT code and BoltzTraP2 26.3.1", "known_error": "In our tests on 28 metals, its plasma frequencies missed the measured ones by 13% in the median and were mostly too high, most of all in the magnets Fe and FeSn, at 1.7 and 2.6 times the measured."}, "notes": ["BoltzTraP2 interpolated the bands from 6458 irreducible k-points. The sums over the Fermi surface are at 300 K, without spin–orbit coupling. The plasma frequency is Drude's, unscreened. All electrons are taken to have one mean free path λ, which isn't calculated. Correlations that make electrons heavier are left out.", "The remaining notes are on the crystal's structure and ground state.", "r²SCAN puts grey tin, the reference for Sn, about 0.1 eV per atom too far below white tin, the metal (against the real difference in Mehl et al., arXiv:2010.07168). So a metal's formation energy can be about 0.1 eV too high for each Sn atom, as our fit to measured intermetallics also finds, with a wide scatter. That changes its energy above the hull only where elemental Sn is a competing phase."], "structure": {"cell": {"a": 12.071, "b": 7.886, "c": 10.517, "beta": 100.14}, "sites": [["Ag", "4a", 0, 0, 0], ["Ag", "4e", 0, 0.1582, 0.25], ["Ag", "8f", 0.1008, 0.4748, 0.2016], ["Ag", "8f", 0.1949, 0.0122, 0.8906], ["Sn", "4e", 0, 0.7952, 0.25], ["Sn", "8f", 0.1159, 0.33, 0.4733], ["Sn", "8f", 0.2163, 0.157, 0.1434]], "relaxed_in": "r²SCAN", "starting_structure": "a guess, made by putting other elements into another crystal's structure, and relaxing or resizing it with learned potentials"}, "values": {"plasma_frequency_eV": 5.22, "rms_fermi_velocity_1e5_m_per_s": 8.06, "resistivity_times_mean_free_path_1e-16_ohm_m2": 15.4, "lowest_plasma_frequency_eV": 4.98, "highest_plasma_frequency_eV": 5.64, "resistivity_times_mean_free_path_along_best_axis_1e-16_ohm_m2": 13.7, "resistivity_times_mean_free_path_along_worst_axis_1e-16_ohm_m2": 16.9}, "ground_state": {"method": "r²SCAN", "program": "dft", "energy_above_hull_meV_per_atom": 94, "magnetic_order": "none"}, "notes_on_the_results": {"notes": ["The plasma frequency is 5.64 eV at 5° from the normal to the ab plane, 5.01 along b and 4.98 at 5° from a, with a root mean square of 5.22. On their own k-mesh, these sums have 0.36 states per eV and atom at the Fermi level.", "The resistivity times λ is 13.7 × 10⁻¹⁶ Ω m² at 4° from the normal to the ab plane, 16.1 at 4° from a and 16.9 along b, with a harmonic mean of 15.4."]}, "run_times": {"this_property": ["r²SCAN single point with band energies, 22 runs (22 atoms, 100 k-points): from 52 s (bands at 55 k-points) to 4.2 min (bands at 717 k-points) on 16 vCPUs (Intel Xeon), summing to 53 min.", "BoltzTraP2, band interpolation and Boltzmann transport, 5 runs (22 atoms, 7 bands): from 6 s (55 irreducible k-points) to 41 s (2,288 irreducible k-points) on 4 vCPUs (AMD EPYC), summing to 71 s.", "BoltzTraP2, band interpolation and Boltzmann transport (22 atoms, 7 bands, 6,458 irreducible k-points): 95 s on 32 vCPUs (Intel Xeon).", "Together these used 15 vCPU-hours."]}}